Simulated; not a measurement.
{"formula": "TmAuSn", "space_group": "F-43m", "property": "Mössbauer parameters", "of": {"nucleus": "119Sn"}, "method": {"name": "r²SCAN", "program": "our DFT code", "known_error": "In our tests its isomer shifts missed 27 measured ones by 0.12 mm/s on average, and its splittings were typically a quarter off, and too large for tin(II)."}, "notes": ["The parameters are for atoms at rest. Velocities are for the γ ray of 23.87 keV.", "The isomer shift is against CaSnO₃ or SnO₂, from the density at the nucleus by a straight line that is fitted to the measured shifts of 27 sites. How well it ranks similar crystals hasn't been tested. Any hyperfine field from the 4f moments of Tm is left out.", "The values leave out spin–orbit coupling.", "The remaining notes are on the crystal's structure and ground state.", "Tm is calculated as trivalent, with its 4f electrons held in the core, so their moment and levels are left out. Its PAW file is pslibrary's, regenerated with an added f projector that was set by agreement with VASP.", "In an intermetallic compound, boride, carbide or silicide of a transition metal, the gap in r²SCAN can be too wide as well as too narrow.", "With spin–orbit coupling a gap in r²SCAN is usually too narrow, so it needn't be nearer the real one than the gap without.", "The ground state's values with spin–orbit coupling are our DFT code's without it, plus the changes that VASP finds in r²SCAN, since our DFT code can't add it with our PAW files that hold 4f electrons in the core."], "structure": {"cell": {"a": 6.619}, "sites": [["Tm", "4a", 0, 0, 0], ["Au", "4c", 0.25, 0.25, 0.25], ["Sn", "4b", 0.5, 0.5, 0.5]], "relaxed_in": "r²SCAN", "starting_structure": "a measured one from the Crystallography Open Database"}, "values": {"sites": {"Sn": {"isomer_shift_mm_per_s": 1.69, "quadrupole_splitting_mm_per_s": 0}}}, "ground_state": {"method": "r²SCAN", "program": "our DFT code", "energy_above_hull_meV_per_atom": 0, "magnetic_order_without_4f_moments": "none"}, "notes_on_the_results": {"notes": ["By Löwdin's projections, Sn's valence shell holds 1.43 s and 3.23 p electrons. These counts move charge from anions to cations, so they compare only between sites with like neighbours, and to about 0.03 electron. In a few test crystals an s electron was worth about +3.6 mm/s of shift, and a p electron −0.4."]}, "run_times": {"this_property": ["Our DFT code, r²SCAN single point with electric field gradients (3 atoms, 8×8×8 k-mesh): 5 s on 4 vCPUs (AMD EPYC).", "Our DFT code, r²SCAN single point (3 atoms, 8×8×8 k-mesh): 5 s on 4 vCPUs (AMD EPYC).", "Together these used 40 vCPU-seconds."]}}